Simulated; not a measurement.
{"formula": "Nb4V2Mo3", "space_group": "P-3m1", "property": "plasma frequency and Fermi velocity", "method": {"name": "r²SCAN", "program": "The DFT code and BoltzTraP2 26.3.1", "known_error": "In our tests on 28 metals, its plasma frequencies missed the measured ones by 13% in the median and were mostly too high, most of all in the magnets Fe and FeSn, at 1.7 and 2.6 times the measured."}, "notes": ["BoltzTraP2 interpolated the bands from 3480 irreducible k-points. The sums over the Fermi surface are at 300 K, without spin–orbit coupling. The plasma frequency is Drude's, unscreened. All electrons are taken to have one mean free path λ, which isn't calculated. Correlations that make electrons heavier are left out.", "These are the figures of the magnetic order that is given, and can change much with that order.", "The remaining notes are on the crystal's structure and ground state.", "r²SCAN can give a metal moments that are too large, or that the real one lacks, and can choose the wrong order."], "caution": "The crystal's structure or ground state is in some doubt; see the notes after the results.", "values": {"plasma_frequency_eV": 5.53, "rms_fermi_velocity_1e5_m_per_s": 4.59, "resistivity_times_mean_free_path_1e-16_ohm_m2": 8.36, "lowest_plasma_frequency_eV": 5.23, "highest_plasma_frequency_eV": 5.68, "resistivity_times_mean_free_path_along_best_axis_1e-16_ohm_m2": 7.94, "resistivity_times_mean_free_path_along_worst_axis_1e-16_ohm_m2": 9.35, "spin_polarisation_of_current_percent": 21}, "structure": {"cell": {"a": 4.51, "c": 8.278}, "sites": [["Nb", "2c", 0, 0, 0.3294], ["Nb", "2d", "1/3", "2/3", 0.1099], ["V", "2d", "1/3", "2/3", 0.7699], ["Mo", "1a", 0, 0, 0], ["Mo", "2d", "1/3", "2/3", 0.448]], "relaxed_in": "r²SCAN", "starting_structure": "a calculated one from the Alexandria database"}, "ground_state": {"method": "r²SCAN", "program": "dft", "energy_above_hull_meV_per_atom": 56, "magnetic_order": "ferromagnetic", "kind_of_order_is_decided_in_this_method": false}, "notes_on_the_results": {"notes": ["The plasma frequency is 5.68 eV in the ab plane and 5.23 along c, with a root mean square of 5.53.", "The resistivity times λ is 7.94 × 10⁻¹⁶ Ω m² in the ab plane and 9.35 along c, with a harmonic mean of 8.36.", "The mean plasma frequency is 4.30 eV for the majority spin and 3.49 eV for the minority spin, which add in squares. In these sums the two spins have 0.28 and 0.62 states per eV and atom, with root-mean-square velocities of 6.38 and 3.49 × 10⁵ m/s. With one relaxation time, the current's spin polarisation is 21%, in favour of the majority spin.", "The remaining notes are on the crystal's structure and ground state.", "The magnetic order is undecided, since the lowest states are too close to rank with confidence."]}, "run_times": {"this_property": ["r²SCAN single point with band energies, 14 runs (9 atoms, 726 k-points, spin-polarised): from 18 s (bands at 69 k-points) to 30 s (bands at 696 k-points) on 16 vCPUs, summing to 5.5 min.", "BoltzTraP2, band interpolation and Boltzmann transport, 4 runs (9 atoms): from 7 s (14 bands, 69 irreducible k-points) to 22 s (16 bands, 1,255 irreducible k-points) on 4 vCPUs (AMD EPYC), summing to 50 s.", "BoltzTraP2, band interpolation and Boltzmann transport (9 atoms, 16 bands, 3,480 irreducible k-points): 1.7 min on 32 vCPUs (AMD EPYC).", "Together these used 2.4 vCPU-hours."]}}